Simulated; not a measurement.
{"formula": "Mn4ZnGa3", "space_group": "Pmmm", "property": "magnetic moments under pressure", "method": {"name": "r²SCAN, from cells of slightly less and more volume with the shape and atoms relaxed, at 0 K", "program": "dft", "known_error": "In our tests of r²SCAN on three strongly magnetic metals, the net moment's fall with pressure was within 12% of the measured one in two of them, but three times too small in YFe₂, and in 29 crystals whose d ln m/d ln V was 1 or more, another meta-GGA found no magnetic order in half, and typically differed by a factor of two in the rest."}, "notes": ["r²SCAN can give V, Cr or Mn moments that are too large, or that the real metal lacks, and may then make it far too soft. In one test, on ten metals in which a third or more of the atoms were of those elements and had at least 1 μB, three bulk moduli were 24 to 43% below the measured ones, and the rest within 18%.", "The remaining notes are on the crystal's structure and ground state.", "r²SCAN can give a metal moments that are too large, or that the real one lacks, and can choose the wrong order.", "r²SCAN's large moments on Mn made several metals' volumes over 5% too large in our tests."], "caution": "The crystal's structure or ground state is in some doubt; see the notes after the results.", "structure": {"cell": {"a": 3.633, "b": 3.945, "c": 7.906}, "sites": [["Mn", "1a", 0, 0, 0], ["Mn", "1c", 0, 0, 0.5], ["Mn", "2r", 0, 0.5, 0.2528], ["Zn", "1f", 0.5, 0.5, 0], ["Ga", "1h", 0.5, 0.5, 0.5], ["Ga", "2s", 0.5, 0, 0.2462]], "relaxed_in": "r²SCAN", "starting_structure": "a calculated one from the Alexandria database"}, "values": {"log_moment_slope_with_log_volume": 0.87, "hydrostatic_bulk_modulus_GPa": 89.1}, "ground_state": {"method": "r²SCAN", "program": "dft", "energy_above_hull_meV_per_atom": 16, "magnetic_order": "antiferromagnetic"}, "notes_on_the_results": {"notes": ["With 2% less and more volume (steps of 0.02 in ln V), and the shape and atoms relaxed, in the same magnetic order, the pressure changes by +1.88 and −1.68 GPa, which is a bulk modulus of 89.1 GPa. Each 1% of volume changes a by 0.48%, b by 0.23% and c by 0.28%.", "The integral of the spin density's size, which is 1.91 μB per atom, changes by −1.73% when squeezed and by +1.76% when stretched, so d ln m/d ln V is 0.87.", "The remaining notes are on the crystal's structure and ground state.", "The crystal's relaxation moved far from the starting structure.", "Against the structure on which the magnetic orders were first compared, the lowest one's relaxation strains the crystal by up to 3.4%."]}, "run_times": {"this_property": ["r²SCAN relaxation in a fixed cell, 6 runs (16 atoms, 400 k-points, spin-polarised): from 43 s to 81 s (both of those: 3 steps) on 16 vCPUs (Intel Xeon), summing to 5.5 min."]}}